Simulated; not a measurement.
{"defect": "N in place of O", "place": "1.3 Å from the electrode's outer plane at interface 1", "stack": "amorphous SiO₂ between Pt(111) electrodes", "series": ["N in place of O, in a stack of amorphous SiO₂ between Pt(111) electrodes, by its depth", "Impurities in place of O at interface 1, in a stack of amorphous SiO₂ between Pt(111) electrodes, by the element", "N in place of O at the interface, for amorphous SiO₂ between electrodes, by the electrode"], "model": "The clean cell has 189 atoms and an area of 101 Å², with sides of 10.0 and 10.0 Å. It repeats the electrode and the oxide with no vacuum, so it's a shorted capacitor with two interfaces, whose outer planes of metal are 21.1 Å apart. The electrode is 5 atomic planes of fcc Pt(111). It has r²SCAN's lattice. The oxide has its exact formula, with no further oxygen for the electrode. The learned potential PET-MAD melted the oxide and cooled it over 19 ps to its bulk's density, with springs that kept the electrode whole, the silica fully bonded and the layers from mixing. r²SCAN took the lowest of 2 such stacks, tried 28 local disturbances on it (none of the last round lowered it by over 0.06 eV), and relaxed its atoms and period. It is one model, and a real interface has many structures. A barrier comes from a straight line through the oxide's inner potentials, extended towards the metal, though in a glass they can bend. ", "method": "Plane-wave PAW DFT, with waves that fade out about a cutoff of 510 eV and end at 561, a shifted 2×2×1 k-mesh and 0.2 eV of Gaussian smearing, extrapolated to none. The meta-GGA r²SCAN relaxed all the atoms. The screened hybrid HSE06, the meta-GGA LAK and the GGA PBEsol are single points on its structures. Each functional's last run had a search for lower electronic states, and a free spin unless a note says otherwise. A hybrid gives the oxide the widest gap of these, and is the least suited to the metal. The learned potential PET-MAD relaxed 15 starts at this site. r²SCAN relaxed 2 of the resulting forms. Before r²SCAN's lowest form was chosen, another learned potential relaxed 64 distortions of the best so far, and r²SCAN relaxed 2 of the new forms that it gave. The lattice is the clean stack's. Every formation energy includes r²SCAN's step to a 4×4×1 mesh, which is +0.01 eV. The oxide's band edges are its bulk's in the same functional, lined up by the potential at its inner atoms. A glass's lie in the tails of its bands. The cell is neutral, so any charge on the defect comes from the electrodes, whose Fermi level sets it. Every value is for this cell's 9.9 × 10¹³ defects per cm², with no correction to a lone defect. Inside the oxide that density favours smaller charges, lowers a positive defect's levels and raises a negative one's. No value has vibrations or temperature.", "known_errors": "Against 10 measured barriers for electrons, in stacks with stoichiometric interfaces, HSE06 was 1.34 eV off on average (42% of their size), mostly too low. That failed our check, as it did no better between like cases than predicting no change. Against 8 measured barriers for electrons, in stacks with oxidised interfaces, HSE06 was 0.80 eV off on average (25% of their size), mostly too low. That failed our check, as it did no better between like cases than predicting no change. A defect's shift of the barrier had the measured sign in 9 of 9 cases in HSE06, as a median over sites, though 7 of those medians were under 0.1 eV. No formation energy or size of a shift was checked. Where this model's barriers differ from a real gate's, a defect inside the oxide can take another charge there, and its energy differs by about its charge times that. In r²SCAN, doubling the cell's area (at one k-point) lowered the formation energies of charged defects inside the oxide by 0.07 to 0.21 eV in HfO₂ (four cases, averaging 3.5% of their mean size) and by 0.4 to 0.5 eV in SiO₂ (three, 23%). It moved two in amorphous Al₂O₃ by −0.1 and +0.7 eV, the second of which had rebuilt the small cell's glass, and two at an interface by up to 0.06 eV. A harder search, from other random starts, agreed within 0.02 eV in 22 of 23 sampled cases, and lowered one O vacancy in a glass by 1.4 eV (23%). Both used only PET-MAD. Further starts from another learned potential lowered 5 of 50 cases by over 0.1 eV, by a median of 0.4 eV (19%) and up to 4.8, and the method says whether this case had those. No search annealed, so a lower form can still be missed, above all in a glass.", "notes": ["The defect's forces on r²SCAN's structure reach 0.8 eV/Å in HSE06, so a relaxation of its own would lower that energy.", "With a free spin HSE06 makes a false magnet of this electrode (0.54 μB on its average atom), so its values here have no spin.", "With a free spin LAK makes a false magnet of this electrode (0.50 μB on its average atom), so its values here have no spin."], "conventions": "A formation energy exchanges atoms with N₂ molecules and O₂ molecules. Edges and peaks count from the Fermi level, and the near atoms' places from the defect, with z rising through the oxide from interface 1 to 2. The barrier runs from the Fermi level to the oxide's conduction edge. The bands' shift fades towards a far electrode because the two are shorted. The barrier's shift follows that of the bands back to the nearer interface, and a positive one raises the electrode's effective work function. A peak is one in the density of Kohn–Sham states on the oxide's atoms near the defect, between −5 and +2.8 eV, and isn't a charge transition level. An orbital of both spins that lay wholly on those atoms would count as two states.", "the_site_in_the_clean_stack_in_r²SCAN": [{"atom": "O137", "bonds_angstrom": ["Si 1.63", "Pt 2.17", "Pt 2.24"], "bader_charge": -1.33}], "formation_energy_eV": {"HSE06": 1.81, "LAK": 1.99, "r²SCAN": 1.89, "PBEsol": 1.63}, "electron_barrier_of_the_clean_interface_eV": {"HSE06": 3.89, "LAK": 3.2, "r²SCAN": 3.5, "PBEsol": 3.14}, "shift_of_that_barrier_eV": {"HSE06": -0.15, "LAK": -0.15, "r²SCAN": -0.14, "PBEsol": -0.13}, "agreement_of_the_functionals": {"formation_energy": "the same sign in all, with a spread of 0.36 eV, or 20% of its mean size", "shift_of_the_barrier": "the same sign in all, with a spread of 0.02 eV, or 14% of its mean size"}, "relaxed_structure": {"r²SCAN": {"bonds_angstrom": {"N190": {"Si109": 1.78, "Pt69": 2.02, "Pt73": 2.03, "Pt72": 2.04}}, "largest_move_of_a_host_atom_angstrom": {"within 5 Å": 0.39, "beyond": 0.14}, "near_atoms_angstrom": {"N190": [0.0, 0.0, 0.0], "Si109": [0.14, -0.64, 1.65], "Pt69": [-1.61, 0.53, -1.1], "Pt73": [1.18, 1.25, -1.07], "Pt72": [0.36, -1.51, -1.33], "O165": [-1.21, -0.21, 2.43], "O126": [1.52, -0.1, 2.32], "O147": [0.29, -2.26, 1.64], "Pt68": [-2.39, -2.12, -1.3], "Pt61": [3.11, -0.78, -1.32], "Pt70": [-0.81, 3.27, -1.3], "Si103": [0.86, -3.52, 0.76], "Pt55": [-1.18, -0.99, -3.59], "Pt59": [1.52, -0.32, -3.59], "Pt56": [-0.39, 1.68, -3.54], "Pt75": [2.28, -3.41, -1.09], "Pt71": [-0.43, -4.15, -1.04]}}}, "other_minima_without_the_electronic_search": {"r²SCAN": [{"eV_higher": 0.43, "bonded_to": "three Pt and one Si"}, {"eV_higher": 0.54, "bonded_to": "three Pt"}, {"eV_higher": 0.65, "bonded_to": "three Pt and one Si"}]}, "electrons": {"HSE06": {"oxide_edges_nearest_the_defect_in_the_clean_stack_eV": {"valence": -3.58, "conduction": 3.89}, "those_edges_as_the_layer_of_defects_shifts_them_eV": {"valence": -3.68, "conduction": 3.79}, "peaks_that_it_adds_in_that_gap": "none found", "bader_electrons_gained_by_the_electrode": 0.02, "bader_charges": {"N190": -1.25, "Si109": 3.3, "Pt69": 0.21, "Pt73": 0.21, "Pt72": 0.15}, "their_changes_from_the_clean_stack": {"Si109": -0.03, "Pt69": 0.05, "Pt73": 0.16, "Pt72": 0.01}, "shift_of_the_oxide's_bands_eV_by_distance_from_that_interface": {"5 Å": -0.1, "8 Å": -0.09, "11 Å": -0.06, "14 Å": -0.03, "17 Å": 0.0}}, "LAK": {"oxide_edges_nearest_the_defect_in_the_clean_stack_eV": {"valence": -3.02, "conduction": 3.2}, "those_edges_as_the_layer_of_defects_shifts_them_eV": {"valence": -3.12, "conduction": 3.1}, "peaks_that_it_adds_in_that_gap": "none found", "bader_electrons_gained_by_the_electrode": -0.02, "bader_charges": {"N190": -1.33, "Si109": 3.35, "Pt69": 0.22, "Pt73": 0.21, "Pt72": 0.18}, "their_changes_from_the_clean_stack": {"Si109": -0.03, "Pt69": 0.07, "Pt73": 0.18, "Pt72": 0.02}, "shift_of_the_oxide's_bands_eV_by_distance_from_that_interface": {"5 Å": -0.1, "8 Å": -0.09, "11 Å": -0.06, "14 Å": -0.03, "17 Å": 0.0}}, "r²SCAN": {"oxide_edges_nearest_the_defect_in_the_clean_stack_eV": {"valence": -2.86, "conduction": 3.5}, "those_edges_as_the_layer_of_defects_shifts_them_eV": {"valence": -2.96, "conduction": 3.41}, "peaks_that_it_adds_in_that_gap": [{"eV": 0.61, "state": "empty", "states_on_the_near_atoms": 0.4, "mostly_on": ["N190"]}], "bader_electrons_gained_by_the_electrode": 0.0, "bader_charges": {"N190": -1.27, "Si109": 3.32, "Pt69": 0.2, "Pt73": 0.2, "Pt72": 0.15}, "their_changes_from_the_clean_stack": {"Si109": -0.03, "Pt69": 0.05, "Pt73": 0.15, "Pt72": 0.01}, "spin_on_the_near_atoms_muB": 0.0, "shift_of_the_oxide's_bands_eV_by_distance_from_that_interface": {"5 Å": -0.09, "8 Å": -0.09, "11 Å": -0.05, "14 Å": -0.03, "17 Å": 0.01}}, "PBEsol": {"oxide_edges_nearest_the_defect_in_the_clean_stack_eV": {"valence": -2.49, "conduction": 3.14}, "those_edges_as_the_layer_of_defects_shifts_them_eV": {"valence": -2.57, "conduction": 3.06}, "peaks_that_it_adds_in_that_gap": [{"eV": 0.52, "state": "empty", "states_on_the_near_atoms": 0.4, "mostly_on": ["N190"]}], "bader_electrons_gained_by_the_electrode": -0.01, "bader_charges": {"N190": -1.2, "Si109": 3.22, "Pt69": 0.18, "Pt73": 0.18, "Pt72": 0.13}, "their_changes_from_the_clean_stack": {"Si109": -0.04, "Pt69": 0.04, "Pt73": 0.14, "Pt72": 0.0}, "spin_on_the_near_atoms_muB": 0.0, "shift_of_the_oxide's_bands_eV_by_distance_from_that_interface": {"5 Å": -0.08, "8 Å": -0.08, "11 Å": -0.05, "14 Å": -0.03, "17 Å": 0.01}}}, "run_times": ["search of the defect's forms with the learned potential PET-MAD (189 atoms): 135 s on 16 vCPUs (Intel Xeon).", "relaxation with r²SCAN, 5 runs (189 atoms): 81 to 453 s each on 16 vCPUs (AMD EPYC, Intel Xeon, Intel Xeon 6975P-C).", "single point with r²SCAN, 2 runs (189 atoms): 969 to 2,361 s each on 16 vCPUs (AMD EPYC, AMD EPYC 9755).", "relaxations with a learned potential, and not DFT (189 atoms): 7 s on one shared H100.", "single point with r²SCAN, 2 runs (189 atoms): 101 to 272 s each on 32 vCPUs (AMD EPYC, AMD EPYC 9755).", "single point with HSE06, 2 runs (189 atoms): 50 to 254 s each on one H200.", "single point with HSE06 (189 atoms): 1,744 s on 32 vCPUs (AMD EPYC).", "single point with LAK, 3 runs (189 atoms): 237 to 2,340 s each on 16 vCPUs (AMD EPYC, Intel Xeon).", "single point with PBEsol, 2 runs (189 atoms): 429 to 817 s each on 16 vCPUs (AMD EPYC, Intel Xeon 6975P-C)."]}